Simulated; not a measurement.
{"fragment": "SiHOC(CH3)(CHC(CH3)(O))", "formula": "SiC5H8O2", "face": "Ir(211)", "about": "Part of a network of reactions for the thermal atomic layer deposition of Ir on itself. The slab was cut from the crystal at rev-vdW-DF2's lattice (a = 3.859 Å), and is 8.5 Å thick, with its lowest 50% of atoms held. It has (111) terraces three atoms wide, between (100) steps. In rev-vdW-DF2's tests of this slab with Cl, CO and an adatom, a finer k-mesh than the energies' moved an energy of adsorption by up to 0.008 eV (0.4%), a wider cell (where the site was the same) by 0.009 eV (0.5%), and more held layers by 0.02 eV (1.2%), where the percentages are of those energies' mean size.", "method": "Plane-wave PAW DFT. rev-vdW-DF2 made the structures and vibrations, from starts that learned potentials proposed, and r²SCAN+rVV10, optB88-vdW and RPBE are single points on those structures. optB88-vdW is close kin to rev-vdW-DF2, so their agreement shows little, and RPBE has no dispersion, so it binds large fragments too weakly. A star marks what is adsorbed. Each fragment is alone in its cell on a clean face, where a film that grows is crowded and rough. Energies are electronic, with no zero-point energy unless they say so. The slab is Ir72, with its lowest 36 atoms held, in a cell of 1.09 nm² by 27.5 Å, with a dipole correction. Its k-mesh is 2×2 shifted for structures and 3×3 shifted for energies, which are extrapolated from a Gaussian smearing of 0.2 eV. Each energy had a search for lower electronic states. rev-vdW-DF2's also tested for a magnet, and the other methods have spin only where it found one. Free molecules and solids were relaxed in rev-vdW-DF2 too, in cells and meshes of their own, and each method has one cutoff for them and the slab. Atoms count as bonded within 1.22 times the sum of their covalent radii plus 0.1 Å, and hollows of different stacking aren't told apart. Wavenumbers are with the slab held still, so by the reduced mass the stretch of a bond to one of its atoms is too low, by up to about half where that atom is much the lighter.", "search": "The learned potential PET-MAD relaxed 112 starts, which were made by docking it at random sites. It then tried 96 changes to the lowest. Another learned potential relaxed 144 more starts. DFT relaxed 4 of the proposed structures.", "known_errors": ["Against 9 binding energies of H, O and small molecules on Ru, Rh and Ir, derived from measurements, the mean absolute error was 0.33 eV (29% of the mean size) in rev-vdW-DF2, 0.49 (43%) in r²SCAN+rVV10, 0.33 (29%) in optB88-vdW and 0.29 (25%) in RPBE. In rev-vdW-DF2, all of them were too strong. RPBE's error is mostly that of NH₃ and two alkanes, which it binds too weakly or not at all. In rev-vdW-DF2, 7 differences between them of over 0.2 eV (0.61 on average) were 25% off, and 100% had the right sign. So rev-vdW-DF2 missed our pass mark (0.2 eV and 25%, with differences under 50% off and 85% right in sign). Trends between faces are barely tested. No measured case had a halogen, a precursor or a large ligand, or was on Mo or a compound.", "A random 75 early fragments were searched again, about three times as hard and from another seed. In rev-vdW-DF2 that found a state over 0.1 eV lower (3% of a mean formation energy) in 6 of them, by at most 0.8 eV. The larger ones among them had had about 50 to 65 starts on PET-MAD, where later ones have 112."], "first_starts_that_became_something_else_on_PET-MAD": {"SiOC(CH3)(CHC(CH3)(O))* + H*": 35, "cyclo[C(CH3)(CHC(CH3)(O))OSi]* + H*": 11, "cyclo[C(CH3)CHC(CH3)OSiHO]*": 8, "acac* + SiH*": 5, "others": 12}, "formation_energy_eV": {"reaction": "5 CH4(g) + 2 H2O(g) + SiH4(g) → SiHOC(CH3)(CHC(CH3)(O))* + 10 H2(g)", "rev-vdW-DF2": 0.89, "r²SCAN+rVV10": 0.98, "optB88-vdW": 0.87, "RPBE": 3.67, "range": "2.80 eV, 175% of their mean size (0.11 eV without RPBE)", "signs": "agree"}, "in_rev-vdW-DF2": {"bonded": "O to 1 Ir; C to 1 Ir (×2); Si to 2 Ir", "bonds_to_the_slab_Å": {"O6–Ir(s)": [2.09], "C7–Ir(s)": [2.16], "C9–Ir(s)": [2.16], "Si15–Ir(s)": [2.34, 2.4]}, "own_bonds_Å": {"C1–C5": 1.5, "C5–O6": 1.27, "C5–C7": 1.45, "C7–C9": 1.48, "C9–C10": 1.51, "C9–O14": 1.4, "O14–Si15": 1.68, "Si15–H16": 1.49}, "bader_charge_e": 0.58, "bader_charges_e": {"C1": 0.01, "C5": 0.8, "O6": -1.07, "C7": -0.12, "C9": 0.45, "C10": 0.03, "O14": -1.32, "Si15": 2.18}, "work_function_eV": {"clean": 5.53, "with_it": 4.55}, "d_band_centre_of_the_bonded_atoms_when_clean_eV": -1.98, "largest_move_of_a_slab_atom_Å": 0.14, "wavenumbers_cm-1": "36 91 99 104 122 197 210 221 238 248 282 314 330 384 425 468 501 556 563 614 718 784 828 885 934 962 982 994 1005 1100 1184 1218 1325 1341 1348 1392 1400 1409 1418 1471 2143 2901 2931 2955 3000 3050 3052 3061", "poses_and_their_eV_above_it_on_the_structures_mesh": [["O to 1 Ir; C to 1 Ir (×2); Si to 2 Ir", 0.0], ["O to 1 Ir; C to 1 Ir (×2); Si to 2 Ir", 0.22], ["C to 1 Ir (×3); O to 1 Ir; Si to 2 Ir", 0.25], ["O to 1 Ir; C to 1 Ir (×2); Si to 3 Ir", 0.34]], "structure_Å": "C1 0.00 0.00 3.72; H2 0.68 -0.13 4.57; H3 -0.94 0.46 4.03; H4 -0.22 -1.01 3.32; C5 0.63 0.80 2.62; O6 -0.10 1.69 2.08; C7 1.99 0.49 2.22; H8 2.41 -0.40 2.70; C9 2.97 1.52 1.83; C10 2.74 2.98 2.13; H11 1.71 3.31 1.94; H12 3.42 3.59 1.53; H13 2.98 3.14 3.20; O14 4.30 1.22 2.11; Si15 5.34 0.32 1.14; H16 6.52 0.22 2.05; Ir(s) -0.03 2.20 0.06; Ir(s) 2.18 0.53 0.07; Ir(s) 5.68 0.56 -1.22; Ir(s) 4.19 -1.36 -0.01"}, "run_times": ["a search for a fragment's poses with the learned potential PET-MAD (88 atoms): 1,337 s on 16 vCPUs (Intel Xeon).", "relaxations with a learned potential, and not DFT (88 atoms): 29 s on one shared H100.", "rev-vdW-DF2 relaxation of a slab, 5 runs (72 to 88 atoms): 37 to 572 s each on 16 vCPUs (AMD EPYC, Intel Xeon).", "rev-vdW-DF2 single point on a slab, with a search for lower electronic states, 3 runs (72 to 88 atoms): 43 to 546 s each on 16 vCPUs (AMD EPYC).", "r²SCAN+rVV10 single point on a slab, with a search for lower electronic states, 2 runs (72 to 88 atoms): 302 to 341 s each on 16 vCPUs (AMD EPYC).", "optB88-vdW single point on a slab, with a search for lower electronic states, 2 runs (72 to 88 atoms): 68 to 76 s each on 16 vCPUs (AMD EPYC).", "RPBE single point on a slab, with a search for lower electronic states, 2 runs (72 to 88 atoms): 53 to 64 s each on 16 vCPUs (AMD EPYC, Intel Xeon).", "rev-vdW-DF2 force constants of an adsorbate by finite differences in the DFT code, 3 runs (88 atoms): 606 to 986 s each on 16 vCPUs (AMD EPYC, Intel Xeon)."]}